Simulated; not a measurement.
{"material": "amorphous C₇₀Si₃₀ at 2.770 g/cm³", "nominal_atomic_percent": {"C": 70.0, "Si": 30.0}, "how_its_cells_were_made": "Learned potentials (NEPs) cooled 6 melts of about 100 atoms (starting temperature 4100 to 4300 K) at 9.4 to 570 K/ps, at the stated density. Of several coolings of each, the amorphous one of lowest energy was annealed by the learned potential PET-MAD. The amorphous ones were 2 from NEP89 and 1 from the NEP fitted to PBEsol. VASP, in r²SCAN+rVV10 without spin, then relaxed each glass's atoms at 0 K. Springs hindered gas molecules from forming while it was hot. The density is an input. So fast a quench leaves far more dangling bonds than a real film has, and the composition may really crystallise or unmix.", "cells": 3, "density": {"method": "It's an input.", "g_per_cm3": 2.77}, "pressure": {"method": "The static pressure at that density, in r²SCAN+rVV10 by our DFT code.", "known_error": "It was within 1.5 GPa of VASP's in 19 films. It depends on the quench, and isn't a prediction of a deposited film's stress.", "gpa": 0.5}, "thermal_conductivity": {"method": "Calculated by the harmonic theory of Allen and Feldman, in r²SCAN+rVV10 without spin, by our plane-wave PAW DFT code. That relaxed each cell's atoms again at its volume, to 0.003 eV/Å, and found its force constants by perturbation theory, at 500 eV and the k-point (¼, ¼, ¼). They were interpolated to 4×4×4 wavevectors. The long-ranged forces of the Born charges are left out in every cell, where the filled and empty levels at that k-point, which may be a defect's, lie within 0.5 eV, and the levels there are smeared by 0.05 eV. A mode's diffusivity sums its couplings to the others by the heat flux, and we gave that sum's delta function a Gaussian's standard deviation of 2 meV, which is four spacings of the lower half of the modes. The modes have Bose–Einstein statistics, and the structure is frozen at every temperature. Anharmonicity, the long free paths of sound waves, any electrons' heat and a film's interfaces are left out.", "known_error": "It failed its check, and can read far too low. For 17 films of silicon nitride, silicon and carbon at room temperature, it gave a median 0.7 of the measured value, and 0.4 to 1.0 for eight in ten. It told them apart no better than one constant does. Hydrogenated silicon came out at a third of the measured value, and a bulk diamond-like carbon at under a tenth. Three carbon films read 0.8 to 1.5 at room temperature, and 0.4 to 0.9 at 100 K.", "numerical_tests": "In tests on ten networks' cells, more k-points moved the value at 300 K by 1% or less, and the Born charges' forces by up to 3%. Twice the atoms raised silicon's by 11%. VASP's force constants, with our own sum, agreed within about 1% in one cell.", "cautions": ["Some of these results are doubtful; see the notes after them."], "at_300_k_w_per_m_k": 1.21, "its_standard_error_over_the_cells": 0.009, "by_cell_at_300_k_w_per_m_k": {"1": 1.19, "2": 1.22, "3": 1.2}, "thermal_diffusivity_at_300_k_mm2_per_s": 0.574, "by_temperature_w_per_m_k": {"100 K": 0.456, "150 K": 0.738, "200 K": 0.949, "250 K": 1.1, "300 K": 1.21, "400 K": 1.34, "500 K": 1.42, "600 K": 1.47}, "notes_on_the_results": {"cautions": ["In every cell, halving or doubling the Gaussian changes the value at 100 K by 18 to 23%."]}}, "minimum_thermal_conductivity": {"method": "Cahill and Pohl's formula, for comparison, with the speeds of sound from Voigt's averages of VASP's r²SCAN+rVV10 elastic constants. For those a learned potential proposed how the ions follow a strain.", "known_error": "For 17 films, the value at 300 K was a median 0.75 of the measured one, and 0.55 to 1.5 for eight in ten. It told them apart no better than one constant does.", "longitudinal_and_transverse_speeds_km_per_s": [10.7, 6.26], "at_300_k_w_per_m_k": 1.7, "at_high_temperature_w_per_m_k": 2.8}, "thermodynamics": {"method": "Our harmonic sums over the same r²SCAN+rVV10 modes of our DFT code, at constant volume.", "known_error": "They weren't checked against measurements. They leave out anharmonicity, expansion, the glass transition and the configurational entropy.", "heat_capacity_j_per_g_k": {"100 K": 0.16, "150 K": 0.326, "200 K": 0.488, "250 K": 0.634, "300 K": 0.759, "400 K": 0.953, "500 K": 1.09, "600 K": 1.18}, "vibrational_entropy_at_300_k_j_per_k_and_mole_of_atoms": 8.93, "zero_point_energy_mev_per_atom": 123.0}, "vibrations": {"method": "Our sums over the same harmonic r²SCAN+rVV10 modes and Allen–Feldman diffusivities of our DFT code, with the cells pooled. A participation ratio is 1 where all atoms share a mode's energy equally.", "known_error": "They weren't checked against measurements. In four cells of various glasses, VASP's wavenumbers agreed within about 5 cm⁻¹ (root mean square). So small a cell describes the lowest band poorly, and overstates a localised mode's participation ratio.", "columns": ["per cent of the modes", "their mean diffusivity in mm²/s", "per cent of the conductivity at 300 K", "their mean participation ratio at Γ"], "by_wavenumber_per_cm": {"0 to 100": [0.7, 3.441, 7.6, 0.02], "100 to 200": [4.8, 1.266, 19.8, 0.34], "200 to 300": [10.4, 0.797, 25.0, 0.38], "300 to 400": [12.4, 0.632, 21.2, 0.39], "400 to 500": [10.9, 0.511, 13.1, 0.41], "500 to 600": [9.9, 0.343, 6.8, 0.42], "600 to 700": [9.9, 0.223, 3.6, 0.31], "700 to 800": [9.6, 0.125, 1.5, 0.23], "800 to 900": [8.2, 0.115, 1.0, 0.17], "900 to 1000": [5.9, 0.081, 0.4, 0.13], "1000 to 1100": [4.1, 0.051, 0.1, 0.13], "1100 to 1200": [3.3, 0.046, 0.1, 0.1], "1200 to 1300": [3.6, 0.028, 0.0, 0.08], "1300 to 1400": [2.7, 0.016, 0.0, 0.07], "1400 to 1500": [2.2, 0.019, 0.0, 0.06], "1500 to 1600": [1.2, 0.019, 0.0, 0.06], "1600 to 1700": [0.2, 0.0, 0.0, 0.03], "2000 to 2100": [0.1, 0.0, 0.0, 0.02]}}, "notes_on_the_results": {"remarks": ["3 of the 6 melts ended with crystallites or stacked layers, and are left out."]}, "run_times": ["r²SCAN+rVV10 relaxation, perturbation theory and Allen–Feldman sums in our DFT code, 3 runs (100 atoms): 390 to 395 s each on 16 vCPUs (AMD EPYC)."]}